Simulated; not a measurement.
{"series": "Exchange of NMe2 in M(NMe2)2 with H2O, in the gas", "what_changes": "the central atom, M", "about": "These values are gathered from the members' own records, and the series may have further members that aren't given here. A pair of members is compared in the methods that have both. The methods disagree on it if two put it in opposite orders, each by more than any stated margin, and it's otherwise too close to tell if one is within that margin. Signs are counted likewise. A percentage is null where the mean size is within the margin. Agreement between methods doesn't show that they're right.", "quantities": [{"quantity": "the reaction's enthalpy at 298 K, in kJ/mol", "methods_and_checks": ["Single points, in Gaussian bases, on PBE0-D3(BJ) structures, with shared vibrational and spin–orbit terms. CCSD(T) is in a triple-zeta basis, with MP2's correction to quadruple zeta. A member may never have been made. The check that follows covers only the members that are marked as within it. On 30 measured exchange enthalpies (nearly all the mean, per ligand, of replacing all of a centre's halides, methyls or hydrides with HF or water), ωB97M-V is off by a mean of 5 kJ/mol (11%), and passes the marks that were set beforehand."], "members": [{"member": "Mg(NMe2)2", "ωB97M-V": -70.1, "PBE0-D3(BJ)": -65.2, "r²SCAN-D4": -70.2, "ωB97M(2)": -68.1, "CCSD(T)": -67.4}, {"member": "Zn(NMe2)2", "ωB97M-V": -26.8, "PBE0-D3(BJ)": -24.5, "r²SCAN-D4": -26.7, "ωB97M(2)": -24.7, "CCSD(T)": -18.5}, {"member": "Se(NMe2)2", "ωB97M-V": 24.6, "PBE0-D3(BJ)": 27.6, "r²SCAN-D4": 22.7, "ωB97M(2)": 27.3, "CCSD(T)": 32.4}, {"member": "Te(NMe2)2", "ωB97M-V": 5.6, "PBE0-D3(BJ)": 8.7, "r²SCAN-D4": 2.5, "ωB97M(2)": 8.4, "CCSD(T)": 13.6}], "agreement": {"margin": 4.0, "all methods": {"on_each_member's_sign": {"agree": 3, "disagree": 0, "too_close_to_tell": 1}, "on_each_pair's_order": {"agree": 6, "disagree": 0}}, "PBE0-D3(BJ) against ωB97M-V": {"on_each_member's_sign": {"agree": 4, "disagree": 0}, "on_each_pair's_order": {"agree": 6, "disagree": 0}, "mean_difference": 3.32, "mean_absolute_difference_as_percent_of_the_mean_size": 10.5, "mean_absolute_difference_in_changes_between_members_as_percent_of_their_mean_size": 2.5}, "r²SCAN-D4 against ωB97M-V": {"on_each_member's_sign": {"agree": 3, "disagree": 0, "too_close_to_tell": 1}, "on_each_pair's_order": {"agree": 6, "disagree": 0}, "mean_difference": -1.25, "mean_absolute_difference_as_percent_of_the_mean_size": 4.1, "mean_absolute_difference_in_changes_between_members_as_percent_of_their_mean_size": 3.6}, "ωB97M(2) against ωB97M-V": {"on_each_member's_sign": {"agree": 4, "disagree": 0}, "on_each_pair's_order": {"agree": 6, "disagree": 0}, "mean_difference": 2.4, "mean_absolute_difference_as_percent_of_the_mean_size": 7.6, "mean_absolute_difference_in_changes_between_members_as_percent_of_their_mean_size": 0.9}, "CCSD(T) against ωB97M-V": {"on_each_member's_sign": {"agree": 4, "disagree": 0}, "on_each_pair's_order": {"agree": 6, "disagree": 0}, "mean_difference": 6.7, "mean_absolute_difference_as_percent_of_the_mean_size": 21.1, "mean_absolute_difference_in_changes_between_members_as_percent_of_their_mean_size": 5.4}}}, {"quantity": "the saddle point's enthalpy over the separate reactants at 298 K, in kJ/mol", "methods_and_checks": ["Single points, in Gaussian bases, on PBE0-D3(BJ) structures, with shared vibrational and spin–orbit terms. CCSD(T) is in a triple-zeta basis, with MP2's correction to quadruple zeta. A member may never have been made. The check that follows covers only the members that are marked as within it. A check on 9 measured activation energies (of β-hydride elimination from alkyls of B, Al and Ga, and of the decay of SiH4, Si2H6 and GeH4) missed its marks, as only 5 gave a saddle in PBE0. With ωB97M-V added for such saddles, 9 of the same cases give one, and ωB97M-V is off by a mean of 10 kJ/mol (6.3%), and most on Si2H6, whose saddle lies under its products. Its changes between like molecules are 83% off, and too few are clear for a verdict. Any complex of the two reactants isn't calculated here. Where a Lewis acid meets a base such as NH3 or H2O, the barrier from their complex can be higher by 100 kJ/mol or more."], "members": [{"member": "Zn(NMe2)2", "note": "The saddle lies below the separate reactants, which first bind to each other.", "ωB97M-V": -25.3, "PBE0-D3(BJ)": -31.9, "r²SCAN-D4": -37.8, "ωB97M(2)": -24.5, "CCSD(T)": -29.6}, {"member": "Se(NMe2)2", "note": "PBE0-D3(BJ) gave no saddle here that could be followed down to both sides, so for this barrier the structures and vibrations of the saddle and the reactants are ωB97M-V's.", "ωB97M-V": 154.4, "PBE0-D3(BJ)": 133.1, "r²SCAN-D4": 109.1, "ωB97M(2)": 145.4, "CCSD(T)": 148.1}, {"member": "Te(NMe2)2", "ωB97M-V": 37.1, "PBE0-D3(BJ)": 26.4, "r²SCAN-D4": 16.5, "ωB97M(2)": 37.3, "CCSD(T)": 38.8}], "agreement": {"margin": 4.0, "all methods": {"on_each_member's_sign": {"agree": 3, "disagree": 0}, "on_each_pair's_order": {"agree": 3, "disagree": 0}}, "PBE0-D3(BJ) against ωB97M-V": {"on_each_member's_sign": {"agree": 3, "disagree": 0}, "on_each_pair's_order": {"agree": 3, "disagree": 0}, "mean_difference": -12.9, "mean_absolute_difference_as_percent_of_the_mean_size": 17.8, "mean_absolute_difference_in_changes_between_members_as_percent_of_their_mean_size": 8.2}, "r²SCAN-D4 against ωB97M-V": {"on_each_member's_sign": {"agree": 3, "disagree": 0}, "on_each_pair's_order": {"agree": 3, "disagree": 0}, "mean_difference": -26.1, "mean_absolute_difference_as_percent_of_the_mean_size": 36.2, "mean_absolute_difference_in_changes_between_members_as_percent_of_their_mean_size": 18.3}, "ωB97M(2) against ωB97M-V": {"on_each_member's_sign": {"agree": 3, "disagree": 0}, "on_each_pair's_order": {"agree": 3, "disagree": 0}, "mean_difference": -2.67, "mean_absolute_difference_as_percent_of_the_mean_size": 4.6, "mean_absolute_difference_in_changes_between_members_as_percent_of_their_mean_size": 5.5}, "CCSD(T) against ωB97M-V": {"on_each_member's_sign": {"agree": 3, "disagree": 0}, "on_each_pair's_order": {"agree": 3, "disagree": 0}, "mean_difference": -2.97, "mean_absolute_difference_as_percent_of_the_mean_size": 5.7, "mean_absolute_difference_in_changes_between_members_as_percent_of_their_mean_size": 4.5}}}]}